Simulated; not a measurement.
{"formula": "La6AsTe5", "space_group": "C2/m", "property": "Bader charges", "method": {"name": "r²SCAN+rVV10, with Bader's analysis of the density", "program": "our DFT code", "known_error": "In our tests on over 100 crystals, our DFT code's and VASP's mean charges of an element differed by 0.01 e in the median, and by about 0.3 e at most, in perchlorates, where our DFT code's match a calculation with all the electrons."}, "notes": ["A Bader charge is not an oxidation state: in a salt it's usually smaller, and in an alloy it also counts how the atoms share the space.", "Our own script averages the atoms' charges, and gives any maximum of the density on a bond between two like atoms of a non-metal or metalloid to those atoms.", "Electrons between the atoms, as in an electride, count as an atom's unless the density has a maximum there.", "The values leave out spin–orbit coupling."], "values": {"mean_charges_e": {"La": 1.52, "As": -1.92, "Te": -1.44}, "mean_basin_volumes_Å3": {"La": 24.6, "As": 36.2, "Te": 42.6}}, "structure": {"cell": {"a": 7.868, "b": 13.591, "c": 7.858, "beta": 109.34}, "sites": [["La", "4i", 0.2343, 0, 0.7594], ["La", "8j", 0.2356, 0.1572, 0.2352], ["As", "2a", 0, 0, 0], ["Te", "2d", 0, 0.5, 0.5], ["Te", "4g", 0, 0.3345, 0], ["Te", "4h", 0, 0.1732, 0.5]], "relaxed_in": "r²SCAN+rVV10", "starting_structure": "a calculated one from the Alexandria database"}, "ground_state": {"method": "r²SCAN+rVV10", "program": "our DFT code", "energy_above_hull_meV_per_atom": 0, "magnetic_order": "none"}, "run_times": {"this_property": ["Our DFT code, r²SCAN+rVV10 single point with Bader charges (12 atoms, 252 k-points): 30 s on 16 vCPUs (AMD EPYC)."]}}